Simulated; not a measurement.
{"formula": "CaNb2O6", "space_group": "Pbcn", "property": "a structure, formation energy and energy above competing phases from up to four learned potentials", "method": {"name": "a look by learned potentials, starting from the crystal as relaxed in r²SCAN", "program": "UPET 0.3.1; MACE 0.3.16; ASE 3.30", "run_in": "the learned potential PET-MAD", "as_run": ["Learned potentials relaxed the crystal again, with its symmetry kept, so the structure and all values here come from their relaxations and not from DFT's. They give no moments and no gap. This is PET-MAD's structure."], "in_general": "Up to four learned potentials, and not DFT, relax the crystal, its elements and its likeliest competing phases: PET-MAD 1.6 and PET-OMATPES, which learned r²SCAN, and PET-OMat and MACE-MPA-0, which learned PBE. The first that suits it gives the values. None has dispersion or tells magnetic orders apart. For nine in ten dense, nonmagnetic crystals, volume was within 1% of r²SCAN's, and energy above competing phases within 25 meV per atom. ASE relaxes each structure, and our own scripts compare their energies. A gas is taken as a solid, with a fixed correction to r²SCAN's gas in the potentials that learned that functional."}, "notes": ["potential | learned from | space group | volume (Å³ per atom) | formation energy (eV per atom) | height above the lowest mixture (meV per atom) | height above the formula's lowest other listed structure (meV per atom)", "Fixed settings of the potentials' relaxations of a crystal and its competing phases, unless a run says otherwise: BFGS moves the atoms and the cell together, in steps of up to 0.15 Å, until the forces are under 0.003 eV/Å or ten energies in a row lie within 0.04 meV per atom. It stops after 300 steps, or fewer in a cell of over 20 atoms, and has then settled only if its energy moved by under 2 meV per atom in the last fifth of those steps."], "structure": {"cell": {"a": 15.001, "b": 5.784, "c": 5.218}, "sites": [["Ca", "4c", 0, 0.2221, 0.25], ["Nb", "8d", 0.1651, 0.3138, 0.7009], ["O", "8d", 0.0884, 0.0986, 0.5954], ["O", "8d", 0.0997, 0.4304, 0.9916], ["O", "8d", 0.243, 0.3599, 0.3766]], "relaxed_in": "r²SCAN", "starting_structure": "a measured one from the Crystallography Open Database"}, "values": {"volume_in_a_learned_potential_at_its_own_relaxed_structure_in_Å³_per_atom": 12.53, "formation_energy_in_a_learned_potential_at_its_own_relaxed_structures_in_eV_per_atom": -3.127, "energy_above_competing_phases_in_a_learned_potential_at_its_own_relaxed_structures_in_meV_per_atom": -36}, "notes_on_the_results": {"notes": ["Learned potentials relaxed the crystal again, with its symmetry kept, so the structure and all values here come from their relaxations and not from DFT's. They give no moments and no gap. This is PET-MAD's structure.", "Relaxed CaNb₂O₆: space group Pbcn, 36 atoms in the primitive cell, 12.53 Å³ per atom, 4.74 g/cm³", "{\"group\": \"Pbcn\", \"cell\": {\"a\": 14.978, \"b\": 5.769, \"c\": 5.222}, \"sites\": [[\"Ca\", \"4c\", 0, 0.2235, 0.25], [\"Nb\", \"8d\", 0.1649, 0.3133, 0.6988], [\"O\", \"8d\", 0.0881, 0.0967, 0.5948], [\"O\", \"8d\", 0.099, 0.4325, 0.9863], [\"O\", \"8d\", 0.2424, 0.3608, 0.3713]]}", "Neighbours: Ca has 8 O (6 at 2.35 to 2.41 and 2 at 2.77 Å). Nb has 6 O (5 at 1.78 to 2.09 and 1 at 2.39 Å) [NbO₆ octahedron, uneven bonds, angles 71 to 104°]. O1 has 1 Nb at 1.78 Å and 2 Ca at 2.35 and 2.41 Å. O2 has 2 Nb at 1.92 and 2.09 Å (115° apart) and 2 Ca at 2.36 and 2.77 Å. O3 has 3 Nb (1 at 1.94, 1 at 2.09 and 1 at 2.39 Å, the nearest two 135° apart). The shortest Nb–Nb distance is 3.38 Å, Ca–Nb 3.44 Å and Ca–Ca 3.67 Å.", "PET-MAD | r²SCAN | Pbcn | 12.53 | −3.127 | −36 | −15", "PET-OMATPES | r²SCAN | Pbcn | 12.79 | −2.975 | −31 | −21", "PET-OMat | PBE | Pbcn | 13.19 | −2.769 | −34 | −5", "MACE-MPA-0 | PBE | Pbcn | 13.16 | −2.718 | −35 | 0", "Each potential's energies are on its own scale. It relaxed the elements too, and the listed phases that were likeliest to compete: 6 compounds of other formulas and 2 other structures of this formula. In PET-MAD the energy above these competing phases is −36 meV per atom, which is the height above the mixture.", "In PET-MAD and PET-OMATPES, the lowest mixture is 59% CaNb₄O₁₁ (structure by analogy, space group P6_322) and 41% Ca₂Nb₂O₇ (space group Pna2_1), by atoms. In PET-OMat and MACE-MPA-0, it is 59% CaNb₄O₁₁ (structure by analogy, space group P6_322) and 41% Ca₂Nb₂O₇ (from the Materials Project, space group P2_1), by atoms. In each potential, the formula's lowest other listed structure is CaNb₂O₆ (from our own calculations, space group C2/m).", "Relaxing the crystal took 18 steps in PET-MAD, 18 steps in PET-OMATPES (from PET-MAD's result), 28 steps in PET-OMat and 22 steps in MACE-MPA-0."]}, "run_times": {"this_calculation": ["The learned potentials MACE-MPA-0, PET-MAD, PET-OMat and PET-OMATPES, relaxation in each, 14 runs: from 22 s (1 atom) to 2.0 min (88 atoms) on 4 vCPUs (AMD EPYC), summing to 12 min."]}}